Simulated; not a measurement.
{"formula": "NaInSe2", "space_group": "R-3m", "property": "Seebeck coefficient against doping and temperature", "of": {"carriers": "electrons"}, "method": {"name": "Boltzmann equation at a constant relaxation time, on r²SCAN's bands with spin–orbit coupling", "program": "The DFT code and BoltzTraP2 26.3.1", "known_error": "In our only tests with gaps over 1 eV in r²SCAN, on three oxides and TiCoSb, whose gaps reach 2.2 eV, it fell short of all 14 measured coefficients, typically by a third."}, "notes": ["BoltzTraP2 interpolated the bands from 440 k-points that symmetry leaves distinct, and misses further points near the edges by about 1 meV.", "Each mass is that of one parabolic band with as many electrons and the same conductivity or Seebeck coefficient.", "The values without an axis are for grains of all orientations side by side.", "While one sign of carrier conducts, the coefficient depends on how the relaxation time changes with energy, and not on its length. The second set of values has scattering in proportion to the density of states, which in doped crystals missed measurements by more, nearly always falling short, and sometimes had the wrong sign.", "The highest power factor is sought among the dopings of 10¹⁷ to 10²¹ per cm³ that give the coefficient the carriers' own sign, and leave the Fermi level within 0.5 eV of the gap.", "Doping only moves the Fermi level in the static crystal's bands, which is crude at 10²¹ per cm³. Phonon drag and polarons are left out, and whether the crystal can be so doped or so heated isn't calculated.", "The remaining notes are on the crystal's structure and ground state.", "The gap in r²SCAN is typically 20 to 30% too narrow, by our tests."], "values": {"net_doping_per_cm3": [1e+18, 1e+19, 1e+20, 1e+21], "seebeck_coefficient_microvolt_per_K": {"300 K": [-467, -272, -105, -29], "600 K": [-559, -362, -177, -57], "900 K": [-615, -418, -228, -83]}, "seebeck_coefficient_with_scattering_by_density_of_states_microvolt_per_K": {"300 K": [-416, -225, -72, -11], "600 K": [-507, -311, -131, -23], "900 K": [-559, -362, -174, -37]}, "seebeck_coefficient_by_axis_microvolt_per_K": {"a": {"300 K": [-467, -273, -106, -29], "600 K": [-560, -363, -178, -59], "900 K": [-617, -420, -230, -86]}, "c": {"300 K": [-466, -271, -104, -25], "600 K": [-556, -359, -174, -49], "900 K": [-610, -412, -221, -70]}}, "conductivity_over_relaxation_time_1e18_per_ohm_m_s": {"300 K": [0.076, 0.75, 7.3, 63], "600 K": [0.073, 0.73, 7.1, 62], "900 K": [0.07, 0.7, 6.9, 61]}, "conductivity_over_relaxation_time_by_axis_1e18_per_ohm_m_s": {"a": {"300 K": [0.087, 0.86, 8.4, 74], "600 K": [0.084, 0.84, 8.2, 73], "900 K": [0.081, 0.81, 8.0, 72]}, "c": {"300 K": [0.054, 0.54, 5.1, 41], "600 K": [0.051, 0.51, 4.9, 39], "900 K": [0.048, 0.48, 4.7, 38]}}, "undoped_seebeck_coefficient_microvolt_per_K": {"900 K": -428}, "undoped_seebeck_coefficient_with_scattering_by_density_of_states_microvolt_per_K": {"900 K": -809}, "undoped_seebeck_coefficient_by_axis_microvolt_per_K": {"a": {"900 K": -356}, "c": {"900 K": -738}}, "undoped_conductivity_over_relaxation_time_1e18_per_ohm_m_s": {"900 K": 0.0026}, "undoped_conductivity_over_relaxation_time_by_axis_1e18_per_ohm_m_s": {"a": {"900 K": 0.0032}, "c": {"900 K": 0.0015}}, "undoped_carriers_of_each_sign_per_cm3": {"900 K": 2.8e+16}, "fermi_level_above_the_conduction_band_bottom_eV": {"300 K": [-0.07, -0.01, 0.09, 0.39], "600 K": [-0.21, -0.08, 0.06, 0.38], "900 K": [-0.36, -0.18, 0.02, 0.37]}, "conductivity_mass_in_electron_masses": {"300 K": [0.37, 0.37, 0.39, 0.45], "600 K": [0.39, 0.39, 0.4, 0.45], "900 K": [0.4, 0.4, 0.41, 0.47]}, "seebeck_mass_in_electron_masses": {"300 K": [0.81, 0.81, 0.82, 0.95], "600 K": [0.83, 0.83, 0.85, 0.96], "900 K": [0.86, 0.86, 0.87, 0.96]}, "highest_power_factor_over_relaxation_time_1e10_W_per_m_K2_s": {"300 K": 8.3, "600 K": 24, "900 K": 45}, "doping_at_that_power_factor_per_cm3": {"300 K": 6e+19, "600 K": 2e+20, "900 K": 4e+20}, "seebeck_coefficient_at_that_power_factor_microvolt_per_K": {"300 K": -133, "600 K": -124, "900 K": -126}, "gap_of_these_bands_eV": 1.45}, "structure": {"cell": {"a": 3.997, "c": 20.886}, "sites": [["Na", "3a", 0, 0, 0], ["In", "3b", 0, 0, 0.5], ["Se", "6c", 0, 0, 0.2405]], "relaxed_in": "r²SCAN", "starting_structure": "a measured one from the Crystallography Open Database"}, "ground_state": {"method": "r²SCAN", "program": "dft", "energy_above_hull_meV_per_atom": 0, "magnetic_order": "none"}, "notes_on_the_results": {"notes": ["The bands have a gap of 1.45 eV, against a gap of 1.49 eV without spin–orbit coupling.", "Within 0.3 eV of their bottom, the conduction bands have minima at the zone-boundary point k = (0, 0.5, 1) (3 valleys) and at Γ (one valley, 0.20 eV higher). Here k is in the reciprocal axes of the conventional cell. Valleys with a barrier of under 15 meV between them count as one.", "The undoped values hang on the gap, and the coefficient above all on the assumption that electrons and holes have the same relaxation time. At 900 K they hold only for a perfect crystal, since a real one's defects can outnumber so few carriers. At 300 and 600 K the gap is too wide for the sums to give them."]}, "run_times": {"this_property": ["r²SCAN+SOC single point with band energies (4 atoms, 108 k-points, bands at 50 k-points): 17 s on 4 vCPUs (Intel Xeon).", "r²SCAN+SOC single point with band energies, 2 runs (4 atoms, 108 k-points): 8 s (bands at 257 k-points) and 12 s (bands at 173 k-points) on 16 vCPUs.", "BoltzTraP2, band interpolation and Boltzmann transport (4 atoms, 6 bands, 440 irreducible k-points): 8 s on 4 vCPUs (AMD EPYC).", "BoltzTraP2, band interpolation and search for valleys (4 atoms, 6 bands, 440 irreducible k-points): 6 s on 4 vCPUs (AMD EPYC).", "Together these used 7.4 vCPU-minutes."]}}